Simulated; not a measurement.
{"material": "Pd(001) on C(111) (diamond structure)", "family": "metal films on covalent crystals", "design": {"metal": "Pd(001)", "substrate": "diamond(111)"}, "interface": "Pd(001) on C(111) (diamond structure)", "metal_structure": "fcc", "model": "A clean film on a clean face, at 0 K. It is strained to a common cell with at least six of its atoms to a layer, and never to a smaller one or a multiple of that, even where the two lattices match, so it usually meets the face at many different sites. The work of adhesion is the work to part them, or twice the metal's surface energy if that is less. The contact angle follows from it by the Young–Dupré equation.", "method": "r²SCAN+rVV10 with PAW at 450 eV, in the DFT code. The learned potential PET-MAD searched for the face's reconstruction and the film's placing, and DFT relaxed the lowest that it found, with the ceramic's lower half held and the film's outer layers rigid. There is no dipole correction. The ceramic's surface energy is for a slab 32 Å thick, with four times the layers of the one under the film and all its atoms free, by r²SCAN+rVV10, with its own PAW datasets and a smooth cutoff centred on 450 eV, with a dipole correction and 0.05 eV of smearing. A slab half as thick gives the same within 1%. Each material's crystal, the ceramic's surface energy, the metal's and an insulator's band edges were calculated once beforehand, and aren't among this design's timed runs. The crystals and edges are from the DFT code, and a surface energy whose method isn't given above is from the DFT code.", "check_against_measurements": {"summary": "This method failed its check. The work of adhesion was compared with published wetting, mostly read at second hand. Nearly all is of liquid drops, whose works were divided by 0.78, the median ratio of the liquids' measured tensions to the calculated surface energies. On 27 pairs, changes were 0.65 J/m² off, where 0.45 was allowed and predicting none gives 0.61, and the values were 0.7 J/m² too high on average, perhaps because the measured faces were oxidised. Changes of metal on one crystal were 0.44 off, against 0.70, and changes of crystal 0.92, against 0.36. The angle was not scored, and the height and the barrier are unchecked. Only six of the listed crystals were compared, and no film of Sb, Bi or a compound.", "properties": {}}, "known_limit": "The work to part is the strained film's, while the metal's surface energy is the unstrained one. The contact angle, the cap on the work of adhesion and any interface energy therefore mix the two, and may be biased where the strain changes the film's area by over 5%, as it does in this cell. The size of that bias wasn't calculated.", "caution": "Some of these results are doubtful; see the notes after them.", "work_of_adhesion_J_per_m2": 2.22, "work_to_part_J_per_m2": 2.22, "work_to_part_before_sides_relax_J_per_m2": 2.8, "work_to_part_by_PET_MAD_J_per_m2": 1.51, "given_back_as_sides_relax_J_per_m2": {"film": 0.12, "ceramic": 0.47}, "contact_angle_degrees": 87, "metal_surface_energy_J_per_m2": 2.1, "ceramic_surface_energy_mean_of_both_faces_J_per_m2": 4.15, "first_layer_above_highest_ceramic_atom_angstrom": 1.87, "first_layer_to_nearest_ceramic_atom": {"Pd–C": {"least_angstrom": 2.04, "mean_angstrom": 2.18, "film_atoms": 11, "film_atoms_near_the_least": 10, "near_means_within_angstrom": 0.35}}, "in_the_top_angstrom_of_a_cell_of_the_bare_face": "4 C", "area_angstrom2": 87.7, "film_principal_strains": [0.0429, 0.0097], "angle_as_laid_between_film_shortest_in_plane_bond_and_face_shortest_repeat_degrees": 34.7, "k_mesh": [3, 3, 1], "electron_barrier_with_HSE06_edges_eV": 3.84, "ceramic_HSE06_gap_on_its_mesh_eV": 5.34, "barrier_range_over_the_middle_atoms_eV": 0.3, "barrier_definition": "The bulk's HSE06 conduction edge, lined up on the electrostatic potential at the slab's middle atoms, less the slab's r²SCAN+rVV10 Fermi level. The range is the span of those atoms' line-ups. That span is between single sites of a thin, relaxed slab, and isn't the mean's error. In 173 test designs the innermost atoms alone moved the mean by at most about 0.25 eV.", "bulk_HSE06_and_r2SCAN_edges_seconds_on_16_CPUs": 7, "structure_relaxed_by_PET_MAD": {"cell_angstrom": [[6.29, -6.537, 0.0], [5.032, 8.715, 0.0], [0.0, 0.0, 25.914]], "elements": ["C", "C", "C", "C", "C", "C", "C", "C", "C", "C", "C", "C", "C", "C", "C", "C", "C", "C", "C", "C", "C", "C", "C", "C", "C", "C", "C", "C", "C", "C", "C", "C", "C", "C", "C", "C", "C", "C", "C", "C", "C", "C", "C", "C", "C", "C", "C", "C", "C", "C", "C", "C", "C", "C", "C", "C", "C", "C", "C", "C", "C", "C", "C", "C", "C", "C", "C", "C", "C", "C", "C", "C", "C", "C", "C", "C", "C", "C", "C", "C", "C", "C", "C", "C", "C", "C", "C", "C", "C", "C", "C", "C", "C", "C", "C", "C", "C", "C", "C", "C", "C", "C", "C", "C", "C", "C", "C", "C", "C", "C", "C", "C", "C", "C", "C", "C", "C", "C", "C", "C", "C", "C", "C", "C", "C", "C", "C", "C", "Pd", "Pd", "Pd", "Pd", "Pd", "Pd", "Pd", "Pd", "Pd", "Pd", "Pd", "Pd", "Pd", "Pd", "Pd", "Pd", "Pd", "Pd", "Pd", "Pd", "Pd", "Pd", "Pd", "Pd", "Pd", "Pd", "Pd", "Pd", "Pd", "Pd", "Pd", "Pd", "Pd", "Pd", "Pd", "Pd", "Pd", "Pd", "Pd", "Pd", "Pd", "Pd", "Pd", "Pd"], "positions_angstrom": [[3.088, 1.123, 5.502], [4.346, 3.302, 5.502], [5.604, 5.48, 5.502], [1.83, -1.056, 5.502], [6.862, -1.056, 5.502], [8.12, 1.123, 5.502], [9.378, 3.302, 5.502], [5.604, -3.235, 5.502], [5.7, 1.068, 6.195], [6.958, 3.247, 6.195], [3.184, -3.29, 6.195], [4.442, -1.111, 6.195], [3.184, 5.425, 6.195], [4.442, 7.604, 6.195], [0.668, 1.068, 6.195], [1.926, 3.247, 6.195], [1.863, 0.378, 5.5], [3.121, 2.557, 5.5], [4.379, 4.736, 5.5], [5.637, 6.915, 5.5], [5.637, -1.801, 5.5], [6.895, 0.378, 5.5], [8.153, 2.557, 5.5], [4.379, -3.98, 5.5], [4.274, 0.439, 6.2], [5.532, 2.618, 6.2], [6.79, 4.796, 6.2], [3.016, -1.74, 6.2], [8.048, -1.74, 6.2], [9.306, 0.439, 6.2], [10.564, 2.618, 6.2], [6.79, -3.919, 6.2], [1.195, 0.762, 7.734], [2.453, 2.941, 7.734], [3.711, 5.12, 7.734], [4.969, 7.299, 7.734], [4.969, -1.416, 7.734], [6.227, 0.762, 7.734], [7.485, 2.941, 7.734], [3.711, -3.595, 7.734], [3.811, 0.705, 7.754], [5.069, 2.884, 7.754], [6.327, 5.063, 7.754], [2.553, -1.474, 7.754], [7.585, -1.474, 7.754], [8.843, 0.705, 7.754], [10.101, 2.884, 7.754], [6.327, -3.652, 7.754], [0.0, 0.0, 8.259], [1.258, 2.179, 8.259], [2.516, 4.358, 8.259], [3.774, 6.537, 8.259], [3.774, -2.179, 8.259], [5.032, 0.0, 8.259], [6.29, 2.179, 8.259], [7.548, 4.358, 8.259], [2.516, 0.0, 8.259], [3.774, 2.179, 8.259], [5.032, 4.358, 8.259], [6.29, 6.537, 8.259], [6.29, -2.179, 8.259], [7.548, 0.0, 8.259], [8.806, 2.179, 8.259], [5.032, -4.358, 8.259], [-0.002, 0.002, 9.907], [1.256, 2.18, 9.912], [2.513, 4.36, 9.912], [3.769, 6.54, 9.903], [3.773, -2.178, 9.912], [5.03, 0.001, 9.913], [6.285, 2.181, 9.911], [7.545, 4.36, 9.909], [2.51, 0.005, 9.746], [3.766, 2.183, 9.749], [5.022, 4.363, 9.745], [6.284, 6.542, 9.744], [6.286, -2.176, 9.744], [7.539, 0.004, 9.741], [8.797, 2.185, 9.738], [5.027, -4.354, 9.739], [2.563, 1.424, 10.324], [3.822, 3.604, 10.323], [5.079, 5.784, 10.306], [1.312, -0.756, 10.315], [6.34, -0.756, 10.32], [7.596, 1.424, 10.309], [8.857, 3.604, 10.309], [5.088, -2.937, 10.31], [4.983, 1.48, 10.35], [6.241, 3.661, 10.338], [7.5, 5.837, 10.343], [3.729, -0.699, 10.342], [8.757, -0.697, 10.338], [10.014, 1.482, 10.332], [6.244, -5.058, 10.336], [7.504, -2.878, 10.347], [1.923, 1.764, 12.756], [3.214, 3.983, 12.752], [4.427, 6.175, 12.583], [0.654, -0.384, 12.652], [5.725, -0.41, 12.752], [6.971, 1.811, 12.648], [8.212, 3.955, 12.659], [4.429, -2.572, 12.594], [4.51, 1.752, 11.858], [5.75, 3.944, 11.859], [7.017, 6.115, 11.856], [3.248, -0.423, 11.856], [8.278, -0.417, 11.842], [9.528, 1.763, 11.841], [5.762, -4.78, 11.84], [7.036, -2.608, 11.852], [0.577, 1.102, 12.715], [1.877, 3.271, 12.74], [3.135, 5.494, 12.698], [4.404, 7.622, 12.594], [4.39, -1.111, 12.663], [5.644, 1.108, 12.748], [6.93, 3.267, 12.583], [3.135, -3.261, 12.681], [3.066, 1.126, 11.864], [4.319, 3.321, 11.85], [5.59, 5.489, 11.858], [1.814, -1.041, 11.844], [6.841, -1.043, 11.843], [8.101, 1.133, 11.832], [9.36, 3.315, 11.831], [5.597, -3.234, 11.84], [12.748, 5.292, 14.739], [10.252, -2.522, 14.717], [8.974, -0.078, 14.631], [11.494, 1.234, 14.613], [13.93, 2.764, 14.649], [16.486, 3.729, 14.719], [12.737, -1.222, 14.766], [15.244, 0.042, 14.564], [11.424, 7.766, 14.684], [13.983, -3.75, 14.524], [10.529, 3.789, 14.567], [10.837, 5.808, 16.575], [13.331, 7.023, 16.65], [7.138, 0.901, 16.549], [9.592, 2.028, 16.509], [12.118, 3.222, 16.624], [14.657, 4.424, 16.651], [10.868, -0.526, 16.615], [13.391, 0.687, 16.553], [15.851, 1.835, 16.587], [12.146, -3.105, 16.616], [14.716, -1.948, 16.481], [12.752, 5.118, 18.468], [10.236, -2.409, 18.468], [8.978, 0.166, 18.468], [11.494, 1.355, 18.468], [14.01, 2.543, 18.468], [16.526, 3.732, 18.468], [12.752, -1.22, 18.468], [15.268, -0.032, 18.468], [11.494, 7.693, 18.468], [14.01, -3.795, 18.468], [10.236, 3.93, 18.468], [10.865, 5.812, 20.414], [13.381, 7.0, 20.414], [7.091, 0.86, 20.414], [9.607, 2.048, 20.414], [12.123, 3.237, 20.414], [14.639, 4.425, 20.414], [10.865, -0.527, 20.414], [13.381, 0.662, 20.414], [15.897, 1.85, 20.414], [12.123, -3.102, 20.414], [14.639, -1.913, 20.414]]}, "structure_relaxed_by_DFT": {"cell_angstrom": [[6.29, -6.537, 0.0], [5.032, 8.715, 0.0], [0.0, 0.0, 25.914]], "elements": ["C", "C", "C", "C", "C", "C", "C", "C", "C", "C", "C", "C", "C", "C", "C", "C", "C", "C", "C", "C", "C", "C", "C", "C", "C", "C", "C", "C", "C", "C", "C", "C", "C", "C", "C", "C", "C", "C", "C", "C", "C", "C", "C", "C", "C", "C", "C", "C", "C", "C", "C", "C", "C", "C", "C", "C", "C", "C", "C", "C", "C", "C", "C", "C", "C", "C", "C", "C", "C", "C", "C", "C", "C", "C", "C", "C", "C", "C", "C", "C", "C", "C", "C", "C", "C", "C", "C", "C", "C", "C", "C", "C", "C", "C", "C", "C", "C", "C", "C", "C", "C", "C", "C", "C", "C", "C", "C", "C", "C", "C", "C", "C", "C", "C", "C", "C", "C", "C", "C", "C", "C", "C", "C", "C", "C", "C", "C", "C", "Pd", "Pd", "Pd", "Pd", "Pd", "Pd", "Pd", "Pd", "Pd", "Pd", "Pd", "Pd", "Pd", "Pd", "Pd", "Pd", "Pd", "Pd", "Pd", "Pd", "Pd", "Pd", "Pd", "Pd", "Pd", "Pd", "Pd", "Pd", "Pd", "Pd", "Pd", "Pd", "Pd", "Pd", "Pd", "Pd", "Pd", "Pd", "Pd", "Pd", "Pd", "Pd", "Pd", "Pd"], "positions_angstrom": [[3.088, 1.123, 5.502], [4.346, 3.302, 5.502], [5.604, 5.48, 5.502], [1.83, -1.056, 5.502], [6.862, -1.056, 5.502], [8.12, 1.123, 5.502], [9.378, 3.302, 5.502], [5.604, -3.235, 5.502], [5.7, 1.068, 6.195], [6.958, 3.247, 6.195], [3.184, -3.29, 6.195], [4.442, -1.111, 6.195], [3.184, 5.425, 6.195], [4.442, 7.604, 6.195], [0.668, 1.068, 6.195], [1.926, 3.247, 6.195], [1.863, 0.378, 5.5], [3.121, 2.557, 5.5], [4.379, 4.736, 5.5], [5.637, 6.915, 5.5], [5.637, -1.801, 5.5], [6.895, 0.378, 5.5], [8.153, 2.557, 5.5], [4.379, -3.98, 5.5], [4.274, 0.439, 6.2], [5.532, 2.618, 6.2], [6.79, 4.796, 6.2], [3.016, -1.74, 6.2], [8.048, -1.74, 6.2], [9.306, 0.439, 6.2], [10.564, 2.618, 6.2], [6.79, -3.919, 6.2], [1.195, 0.762, 7.734], [2.453, 2.941, 7.734], [3.711, 5.12, 7.734], [4.969, 7.299, 7.734], [4.969, -1.416, 7.734], [6.227, 0.762, 7.734], [7.485, 2.941, 7.734], [3.711, -3.595, 7.734], [3.811, 0.705, 7.754], [5.069, 2.884, 7.754], [6.327, 5.063, 7.754], [2.553, -1.474, 7.754], [7.585, -1.474, 7.754], [8.843, 0.705, 7.754], [10.101, 2.884, 7.754], [6.327, -3.652, 7.754], [0.0, 0.0, 8.259], [1.258, 2.179, 8.259], [2.516, 4.358, 8.259], [3.774, 6.537, 8.259], [3.774, -2.179, 8.259], [5.032, 0.0, 8.259], [6.29, 2.179, 8.259], [7.548, 4.358, 8.259], [2.516, 0.0, 8.259], [3.774, 2.179, 8.259], [5.032, 4.358, 8.259], [6.29, 6.537, 8.259], [6.29, -2.179, 8.259], [7.548, 0.0, 8.259], [8.806, 2.179, 8.259], [5.032, -4.358, 8.259], [-0.001, 0.002, 9.903], [1.257, 2.18, 9.908], [2.514, 4.358, 9.908], [3.769, 6.539, 9.904], [3.773, -2.177, 9.906], [5.03, 0.001, 9.91], [6.285, 2.18, 9.908], [7.545, 4.36, 9.905], [2.51, 0.006, 9.741], [3.765, 2.183, 9.745], [5.021, 4.362, 9.74], [6.283, 6.542, 9.738], [6.285, -2.175, 9.74], [7.538, 0.003, 9.738], [8.796, 2.184, 9.734], [5.026, -4.354, 9.735], [2.564, 1.423, 10.326], [3.822, 3.603, 10.322], [5.083, 5.781, 10.311], [1.313, -0.755, 10.315], [6.34, -0.756, 10.32], [7.597, 1.421, 10.312], [8.858, 3.603, 10.309], [5.088, -2.937, 10.312], [4.981, 1.48, 10.349], [6.238, 3.661, 10.34], [7.498, 5.84, 10.341], [3.727, -0.697, 10.344], [8.755, -0.699, 10.341], [10.012, 1.483, 10.335], [6.242, -5.057, 10.336], [7.503, -2.878, 10.346], [1.922, 1.775, 12.743], [3.212, 3.979, 12.734], [4.43, 6.177, 12.601], [0.664, -0.386, 12.649], [5.724, -0.411, 12.739], [6.972, 1.808, 12.65], [8.21, 3.955, 12.653], [4.432, -2.576, 12.594], [4.512, 1.751, 11.854], [5.753, 3.942, 11.852], [7.025, 6.112, 11.843], [3.254, -0.426, 11.851], [8.28, -0.42, 11.84], [9.53, 1.761, 11.836], [5.767, -4.784, 11.83], [7.036, -2.61, 11.85], [0.578, 1.105, 12.72], [1.879, 3.271, 12.719], [3.136, 5.485, 12.704], [4.404, 7.627, 12.602], [4.393, -1.111, 12.667], [5.646, 1.103, 12.735], [6.928, 3.267, 12.589], [3.134, -3.264, 12.68], [3.067, 1.127, 11.855], [4.322, 3.318, 11.843], [5.59, 5.491, 11.84], [1.818, -1.043, 11.834], [6.844, -1.048, 11.838], [8.101, 1.132, 11.827], [9.358, 3.312, 11.822], [5.6, -3.237, 11.833], [12.795, 5.238, 14.704], [10.272, -2.494, 14.676], [8.981, -0.035, 14.592], [11.514, 1.191, 14.574], [13.971, 2.692, 14.634], [16.505, 3.72, 14.695], [12.791, -1.238, 14.73], [15.279, 0.028, 14.548], [11.444, 7.744, 14.647], [14.0, -3.777, 14.492], [10.591, 3.756, 14.507], [10.876, 5.778, 16.538], [13.353, 7.016, 16.598], [7.154, 0.887, 16.52], [9.602, 2.028, 16.484], [12.146, 3.196, 16.574], [14.679, 4.409, 16.608], [10.893, -0.54, 16.571], [13.408, 0.665, 16.541], [15.872, 1.815, 16.556], [12.151, -3.107, 16.583], [14.745, -1.969, 16.455], [12.77, 5.104, 18.412], [10.254, -2.423, 18.412], [8.996, 0.152, 18.412], [11.512, 1.341, 18.412], [14.028, 2.529, 18.412], [16.544, 3.718, 18.412], [12.77, -1.234, 18.412], [15.286, -0.046, 18.412], [11.512, 7.679, 18.412], [14.028, -3.809, 18.412], [10.254, 3.916, 18.412], [10.883, 5.798, 20.358], [13.399, 6.986, 20.358], [7.109, 0.846, 20.358], [9.625, 2.034, 20.358], [12.141, 3.222, 20.358], [14.657, 4.411, 20.358], [10.883, -0.541, 20.358], [13.399, 0.648, 20.358], [15.915, 1.836, 20.358], [12.141, -3.116, 20.358], [14.657, -1.928, 20.358]]}, "notes_on_the_results": {"warnings": ["The film lies on a thinner slab than the surface energy is for, and wasn't tried on a thicker one."]}, "run_times": ["search of a film's placings with PET-MAD (172 atoms): 110 s on 16 vCPUs (AMD EPYC).", "r²SCAN+rVV10 relaxation of a slab, 5 runs (44 to 172 atoms): 39 to 307 s each on 16 vCPUs (AMD EPYC, Intel Xeon).", "r²SCAN+rVV10 levels of a slab (172 atoms): 155 s on 16 vCPUs (Intel Xeon)."]}